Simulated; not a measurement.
{"formula": "Si3N4", "space_group": "P31c", "property": "a dopant's or impurity's charge states, levels and formation energy", "of": {"defect": "interstitial Pd"}, "series": ["Guests between the atoms in Si3N4 (P31c)", "Pd between the atoms in different crystals"], "results": {"r²SCAN": {"method": {"name": "r²SCAN supercell at one k-point, searched from several starting structures in PBEsol, corrected for its size, and set against HSE06's band edges, with the energies of the states that are stable or nearly so from a larger supercell of 168 atoms", "program": "VASP 6.6.1 for the supercells and the alignment of the band edges, and our DFT code for the host's permittivities, gap in HSE06 and competing phases, with our own scripts for the search, the relaxations and the size correction", "known_error": "As it's run here, against 10 measured levels of interstitials (all in Si or Ge), this method was 0.08 eV off on average, or 7% of the gap (18% at worst), where guessing mid-gap is 27% off. Any that it didn't find in the gap (2) count as at its edge. That passed our mark. As it's run here, against 33 measured levels of 4d and 5d metals on a site (21 in Si or Ge), this method was 0.18 eV off on average, or 14% of the gap (35% at worst), and mostly too high, where guessing mid-gap is 26% off. Any that it didn't find in the gap (5) count as at its edge. That passed our mark. The tests of the method as it's run here weren't blind: the calculation, and our rules for which values count, were refined after results on those cases had been seen, though nothing was fitted to them. Formation energies were checked only for 8 interstitial 3d metals in Si, and were 0.43 eV (16%) from measured ones on average, and mostly too low.", "formation_energies": "They are VASP's, all lowered by 0.06 eV, which is our DFT code's difference from it on single points at a charge of 0, each with its own elements. That is because VASP's PAW files here are lighter."}, "values": {"host_band_gap_in_HSE06_eV": 6.13, "stable_charges": [2, 1, 0, -2, -4], "further_charges_may_be_stable": true, "transition_levels": [{"charges": "+2/+1", "above_valence_band_eV": 0.53, "below_conduction_band_eV": 5.6}, {"charges": "+1/0", "above_valence_band_eV": 2.17, "below_conduction_band_eV": 3.97}, {"charges": "0/-2", "above_valence_band_eV": 5.35, "below_conduction_band_eV": 0.78}, {"charges": "-2/-4", "above_valence_band_eV": 6.04, "below_conduction_band_eV": 0.09}], "formation_energy_with_fermi_level_at_valence_band_top_eV": {"+2": 0.32, "+1": 0.85, "0": 3.02, "-1": 8.62, "-2": 13.71, "-3": 20.08, "-4": 25.8}, "formation_energy_with_fermi_level_in_mid_gap_eV": 3.02, "growth_for_these_energies": {"favours_the_defect": "most", "chemical_potentials_from_elements_at_0_K_eV": {"Pd": -0.28}, "in_equilibrium_with": ["N₂ gas at 1000 K and 1 bar", "solid Pd₃Si from the Materials Project"]}, "unpaired_electrons": {"+2": null, "+1": 1, "0": 0, "-2": 0, "-4": 0}}, "bader_charges": {"method": "Bader's partition of r²SCAN's density in our DFT code, on VASP's structures and spins, in units of e. They are usually much smaller than formal charges.", "by_the_cell's_charge": {"+2": {"guest": 0.77, "nearest_neighbours": [{"element": "Si", "count": 3, "mean_charge": 3.2, "in_the_perfect_crystal": 3.21}, {"element": "N", "count": 7, "mean_charge": -2.3, "in_the_perfect_crystal": -2.41}]}, "+1": {"guest": 0.45, "nearest_neighbours": [{"element": "Si", "count": 1, "mean_charge": 3.19, "in_the_perfect_crystal": 3.21}, {"element": "N", "count": 4, "mean_charge": -2.33, "in_the_perfect_crystal": -2.41}]}, "0": {"guest": 0.01, "nearest_neighbours": [{"element": "Si", "count": 3, "mean_charge": 3.19, "in_the_perfect_crystal": 3.21}, {"element": "N", "count": 7, "mean_charge": -2.4, "in_the_perfect_crystal": -2.41}]}, "−2": {"guest": -0.77, "nearest_neighbours": [{"element": "Si", "count": 3, "mean_charge": 2.94, "in_the_perfect_crystal": 3.21}, {"element": "N", "count": 4, "mean_charge": -2.4, "in_the_perfect_crystal": -2.41}]}, "−4": {"guest": -0.79, "nearest_neighbours": [{"element": "Si", "count": 4, "mean_charge": 2.62, "in_the_perfect_crystal": 3.21}, {"element": "N", "count": 5, "mean_charge": -2.4, "in_the_perfect_crystal": -2.41}]}}}, "second_code": {"method": "Our DFT code repeated the stable states in r²SCAN as single points on VASP's structures and spins, with its own PAW files and its own energies of the elements. It then searched each for a lower electronic state, with the spin free and the atoms held. The structures, the band edges, any change in a larger supercell and any hydrogen-like estimate are taken from the first calculation, so those aren't checked.", "levels_above_valence_band": {"(+2/+1)": {"VASP_eV": 0.53, "dft_eV": 0.54, "difference_as_percent_of_the_gap": 0.0}, "(+1/0)": {"VASP_eV": 2.17, "dft_eV": 2.16, "difference_as_percent_of_the_gap": -0.1}, "(0/−2)": {"VASP_eV": 5.35, "dft_eV": 5.34, "difference_as_percent_of_the_gap": -0.1}, "(−2/−4)": {"VASP_eV": 6.04, "dft_eV": 6.01, "difference_as_percent_of_the_gap": -0.6}}, "formation_energy_from_the_elements_in_mid_gap": {"VASP_eV": 2.8, "dft_eV": 2.74, "difference_as_percent": -2.2}, "search_by_charge": {"+2": "It found no state more than 0.05 eV lower.", "+1": "It found no state more than 0.05 eV lower.", "0": "It found no state more than 0.05 eV lower.", "−2": "It found no state more than 0.05 eV lower.", "−4": "It found no state more than 0.05 eV lower."}}, "g0w0": {"method": "Our DFT code ran G₀W₀ from r²SCAN, without spin–orbit coupling, on the host's own cell, with a k-mesh of 3×2×2, and on the defect's closed shells, with the supercell's 84 sites and one k-point. A closed shell's quasiparticle gives the level with the atoms held, and our own code corrects that for the cell's size, taking its charge as a point. VASP's energy of the relaxation that follows is added where an electron leaves, and subtracted where one arrives. A level that takes several electrons at once is the mean of its steps. These levels weren't converged in the cell's size or checked against measurements, and a d or f level can depend strongly on the functional from which G₀W₀ starts.", "host's_gap_eV": 6.94, "levels": {"(+1/0)": {"r²SCAN's_level_as_percent_of_HSE06's_gap": 35, "G₀W₀'s_level_above_its_valence_band_eV": 2.59, "as_percent_of_its_gap": 37, "steps": [{"from_charge": 0, "to_charge": 1, "G₀W₀'s_level_with_the_atoms_held_eV": 1.88, "r²SCAN's_relaxation_energy_eV": 0.71, "change_in_a_larger_supercell_eV": 0.01}]}, "(0/−2)": {"r²SCAN's_level_as_percent_of_HSE06's_gap": 87, "G₀W₀'s_level_above_its_valence_band_eV": 5.7, "as_percent_of_its_gap": 82, "steps": [{"from_charge": 0, "to_charge": -1, "G₀W₀'s_level_with_the_atoms_held_eV": 6.75, "r²SCAN's_relaxation_energy_eV": 0.75, "change_in_a_larger_supercell_eV": 0.04}, {"from_charge": -2, "to_charge": -1, "G₀W₀'s_level_with_the_atoms_held_eV": 4.18, "r²SCAN's_relaxation_energy_eV": 1.1, "change_in_a_larger_supercell_eV": 0.08}]}, "(−2/−4)": {"r²SCAN's_level_as_percent_of_HSE06's_gap": 99, "G₀W₀'s_level_above_its_valence_band_eV": 6.47, "as_percent_of_its_gap": 93, "steps": [{"from_charge": -2, "to_charge": -3, "G₀W₀'s_level_with_the_atoms_held_eV": 7.58, "r²SCAN's_relaxation_energy_eV": 0.8, "change_in_a_larger_supercell_eV": 0.08}, {"from_charge": -4, "to_charge": -3, "G₀W₀'s_level_with_the_atoms_held_eV": 5.33, "r²SCAN's_relaxation_energy_eV": 0.76, "change_in_a_larger_supercell_eV": -0.01}]}}}}, "HSE06": {"method": {"name": "HSE06 supercell at one k-point, with the atoms relaxed from where r²SCAN left them after a search in PBEsol, and corrected for its size, with r²SCAN's changes of energy in a larger supercell of 168 atoms", "program": "Our DFT code, after the semilocal runs in VASP 6.6.1, with our own scripts for the search, the relaxations and the size correction", "known_error": "As it's run here, against 9 measured levels of interstitials (all in Si or Ge), this method was 0.13 eV off on average, or 12% of the gap (28% at worst), where guessing mid-gap is 26% off. Any that it didn't find in the gap (2) count as at its edge. That missed our pass mark, since it lacked over a fifth of the levels. It gave no value for 1 more. As it's run here, against 33 measured levels of 4d and 5d metals on a site (21 in Si or Ge), this method was 0.12 eV off on average, or 10% of the gap (32% at worst), and mostly too high, where guessing mid-gap is 26% off. Any that it didn't find in the gap (6) count as at its edge. That passed our mark. The tests of the method as it's run here weren't blind: the calculation, and our rules for which values count, were refined after results on those cases had been seen, though nothing was fitted to them."}, "values": {"host_band_gap_eV": 6.13, "stable_charges": [2, 1, 0, -2, -4], "further_charges_may_be_stable": true, "transition_levels": [{"charges": "+2/+1", "above_valence_band_eV": 0.27, "below_conduction_band_eV": 5.86}, {"charges": "+1/0", "above_valence_band_eV": 2.1, "below_conduction_band_eV": 4.04}, {"charges": "0/-2", "above_valence_band_eV": 5.31, "below_conduction_band_eV": 0.82}, {"charges": "-2/-4", "above_valence_band_eV": 5.9, "below_conduction_band_eV": 0.23}], "capture_of_a_carrier": {"charge_before": 1, "captures": "electron", "zero_phonon_line_eV": 4.04, "relaxation_energy_eV": 0.85, "mean_phonon_energy_meV": 72, "huang_rhys_factor": 11.9, "classical_barrier_to_nonradiative_capture_eV": 2.97, "emission_peak_if_radiative_eV": 3.18, "emission_width_at_300_K_eV": 0.62}}}, "DD-RSH-CAM": {"method": {"name": "DD-RSH-CAM supercell at one k-point, with the atoms relaxed from where r²SCAN left them after a search in PBEsol, and also from where the other hybrid did, and corrected for its size, with r²SCAN's changes of energy in a larger supercell of 168 atoms", "program": "Our DFT code, after the semilocal runs in VASP 6.6.1, with our own scripts for the search, the relaxations and the size correction", "known_error": "As it's run here, against 9 measured levels of interstitials (all in Si or Ge), this method was 0.23 eV off on average, or 20% of the gap (54% at worst), and mostly too high, where guessing mid-gap is 26% off. Any that it didn't find in the gap (2) count as at its edge. That missed our pass mark, since it lacked over a fifth of the levels. It gave no value for 1 more. As it's run here, against 31 measured levels of 4d and 5d metals on a site (21 in Si or Ge), this method was 0.17 eV off on average, or 13% of the gap (32% at worst), and mostly too high, where guessing mid-gap is 25% off. Any that it didn't find in the gap (6) count as at its edge. That passed our mark. It gave no value for 2 more. The tests of the method as it's run here weren't blind: the calculation, and our rules for which values count, were refined after results on those cases had been seen, though nothing was fitted to them."}, "values": {"host_band_gap_eV": 7.26, "stable_charges": [2, 1, 0, -2, -4], "further_charges_may_be_stable": true, "transition_levels": [{"charges": "+2/+1", "above_valence_band_eV": 0.77, "below_conduction_band_eV": 6.49}, {"charges": "+1/0", "above_valence_band_eV": 2.96, "below_conduction_band_eV": 4.3}, {"charges": "0/-2", "above_valence_band_eV": 6.15, "below_conduction_band_eV": 1.11}, {"charges": "-2/-4", "above_valence_band_eV": 6.66, "below_conduction_band_eV": 0.6}], "capture_of_a_carrier": {"charge_before": 1, "captures": "electron", "zero_phonon_line_eV": 4.3, "relaxation_energy_eV": 0.89, "mean_phonon_energy_meV": 75, "huang_rhys_factor": 11.9, "classical_barrier_to_nonradiative_capture_eV": 3.27, "emission_peak_if_radiative_eV": 3.41, "emission_width_at_300_K_eV": 0.64}}}}, "formation_energy_from_the_elements_in_mid_gap": {"about": "The guest comes from its element at 0 K, and any atom that it replaces returns to its own, so no compound limits their chemical potentials. The Fermi level is in the middle of HSE06's gap, and each method has its own lowest charge there. The elements have r²SCAN's structures and magnetic orders in each method, but for weak moments and moves worth under 0.05 eV, and any change that r²SCAN found in a larger supercell is added in each. Unless it's noted otherwise, the r²SCAN and rev-vdW-DF2 values are VASP's, shifted by our DFT code's difference from it on single points in r²SCAN. The HSE06 value comes from the same code and supercells as its levels, with no dispersion forces. The rev-vdW-DF2 value comes from single points in VASP on r²SCAN's structures and spins, at each charge within 0.5 eV of the lowest in r²SCAN. HSE06's and rev-vdW-DF2's formation energies haven't been checked against measurements. HSE06's value rests on elemental Pd, and a hybrid is poorly suited to a metal with partly filled d bands.", "r²SCAN": {"program": "VASP, shifted towards our DFT code", "charge": 0, "energy_eV": 2.74}, "HSE06": {"program": "our DFT code", "charge": 0, "energy_eV": 2.32, "by_charge_with_fermi_level_at_valence_band_top_eV": {"+2": -0.05, "+1": 0.23, "0": 2.32, "−2": 12.94, "−4": 24.74}}, "rev-vdW-DF2": {"program": "VASP, shifted towards our DFT code", "charge": 0, "energy_eV": 2.49}, "agreement": {"on_the_sign": "they agree", "spread_eV": 0.42, "spread_as_percent_of_the_mean_size": 17}}, "explaining_quantities": {"about": "These are for the first supercell, and the charges that came out stable, except those whose energy is only an estimate. Each functional relaxes from the last one's structure, and stops once it's predicted to gain under 8 meV more (16 in r²SCAN, after its first step), so distances may be a few hundredths of an Å off its own minimum, or still the last one's. One k-point can split bonds that should be equal, by as much as 6% for a soft centre in a narrow gap, and so a splitting of that size doesn't show a real distortion. A guest's move off its site may be false too. Orbitals are Kohn–Sham ones at the supercell's one k-point, which misses the band edges, and count from that functional's own valence-band top with no correction for the cell's charge, so they aren't transition levels. The nearest atoms needn't all be bonded.", "host_band_edges_on_r²SCAN's_structure_with_the_mean_potentials_aligned": {"r²SCAN": {"valence_band_top_eV": 0.0, "conduction_band_bottom_eV": 5.33}, "HSE06": {"valence_band_top_eV": -0.71, "conduction_band_bottom_eV": 5.42}}, "host_static_permittivity_in_r²SCAN_principal_values": [7.6, 7.8, 7.8], "r²SCAN": {"moments_and_shares": "within VASP's atomic spheres", "by_charge": {"+2": {"is_settled": false, "nearest_atoms_Å": {"N": [2.35, 2.36, 2.36, 2.59, 2.64, 2.65, 2.66], "Si": [2.86, 2.87, 2.87]}, "largest_move_of_a_host_atom_Å": 0.11, "the_cell's_moment_μB": 2, "moment_on_the_guest_μB": 1.16, "highest_filled_orbital": {"eV": -0.18, "percent_on_the_guest": 1}, "lowest_empty_orbital": {"eV": 0.62, "percent_on_the_guest": 69}}, "+1": {"nearest_atoms_Å": {"N": [2.23, 2.38, 2.44, 2.58], "Si": [2.58]}, "largest_move_of_a_host_atom_Å": 0.07, "the_cell's_moment_μB": 1, "moment_on_the_guest_μB": 0.72, "highest_filled_orbital": {"eV": 0.37, "percent_on_the_guest": 78}, "lowest_empty_orbital": {"eV": 1.66, "percent_on_the_guest": 79}}, "0": {"nearest_atoms_Å": {"N": [2.31, 2.68, 2.69, 2.7, 2.73, 2.74, 2.74], "Si": [2.77, 2.78, 2.79]}, "largest_move_of_a_host_atom_Å": 0.07, "the_cell's_moment_μB": 0, "highest_filled_orbital": {"eV": 1.77, "percent_on_the_guest": 85}, "lowest_empty_orbital": {"eV": 5.17, "percent_on_the_guest": 48}}, "-2": {"nearest_atoms_Å": {"Si": [2.35, 2.4, 2.71, 2.87], "N": [2.35, 2.76, 2.81, 2.85, 2.91, 2.92]}, "largest_move_of_a_host_atom_Å": 0.74, "the_cell's_moment_μB": 0, "highest_filled_orbital": {"eV": 3.02, "percent_on_the_guest": 47}, "lowest_empty_orbital": {"eV": 5.19, "percent_on_the_guest": 22}}, "-4": {"nearest_atoms_Å": {"Si": [2.34, 2.46, 2.54, 2.72], "N": [2.62, 2.66, 2.68, 2.78, 2.79]}, "largest_move_of_a_host_atom_Å": 1.63, "the_cell's_moment_μB": 0, "highest_filled_orbital": {"eV": 3.2, "percent_on_the_guest": 39}, "lowest_empty_orbital": {"eV": 4.89, "percent_on_the_guest": 29}}}}, "HSE06": {"moments_and_shares": "Hirshfeld's and Voronoi's, in our DFT code", "by_charge": {"+2": {"nearest_atoms_Å": {"N": [2.1, 2.14, 2.22, 2.37, 2.59], "Si": [2.45]}, "largest_move_of_a_host_atom_Å": 0.15, "the_cell's_moment_μB": 0, "highest_filled_orbital": {"eV": -0.2, "percent_on_the_guest": 1}, "lowest_empty_orbital": {"eV": 1.95, "percent_on_the_guest": 51}}, "+1": {"nearest_atoms_Å": {"N": [2.22, 2.38, 2.44, 2.58], "Si": [2.59]}, "largest_move_of_a_host_atom_Å": 0.07, "the_cell's_moment_μB": 1, "moment_on_the_guest_μB": 0.74, "highest_filled_orbital": {"eV": 0.07, "percent_on_the_guest": 35}, "lowest_empty_orbital": {"eV": 3.0, "percent_on_the_guest": 70}}, "0": {"nearest_atoms_Å": {"N": [2.31, 2.68, 2.68, 2.69, 2.73, 2.74, 2.74], "Si": [2.78, 2.79, 2.79]}, "largest_move_of_a_host_atom_Å": 0.07, "the_cell's_moment_μB": 0, "highest_filled_orbital": {"eV": 1.64, "percent_on_the_guest": 71}, "lowest_empty_orbital": {"eV": 6.09, "percent_on_the_guest": 20}}, "-2": {"nearest_atoms_Å": {"N": [2.33, 2.76, 2.83, 2.84, 2.91], "Si": [2.34, 2.39, 2.72, 2.87]}, "largest_move_of_a_host_atom_Å": 0.75, "the_cell's_moment_μB": 0, "highest_filled_orbital": {"eV": 3.2, "percent_on_the_guest": 29}, "lowest_empty_orbital": {"eV": 5.96, "percent_on_the_guest": 10}}, "-4": {"nearest_atoms_Å": {"Si": [2.35, 2.47, 2.54, 2.73], "N": [2.61, 2.64, 2.67, 2.77, 2.81]}, "largest_move_of_a_host_atom_Å": 1.62, "the_cell's_moment_μB": 0, "highest_filled_orbital": {"eV": 3.44, "percent_on_the_guest": 21}, "lowest_empty_orbital": {"eV": 5.67, "percent_on_the_guest": 14}}}}, "DD-RSH-CAM": {"moments_and_shares": "Hirshfeld's and Voronoi's, in our DFT code", "by_charge": {"+2": {"nearest_atoms_Å": {"N": [2.32, 2.32, 2.32, 2.61, 2.65, 2.65, 2.66], "Si": [2.86, 2.87, 2.87]}, "largest_move_of_a_host_atom_Å": 0.14, "the_cell's_moment_μB": 2, "moment_on_the_guest_μB": 1.35, "highest_filled_orbital": {"eV": -0.19, "percent_on_the_guest": 0}, "lowest_empty_orbital": {"eV": 3.12, "percent_on_the_guest": 64}}, "+1": {"nearest_atoms_Å": {"N": [2.23, 2.39, 2.45, 2.59], "Si": [2.61]}, "largest_move_of_a_host_atom_Å": 0.07, "the_cell's_moment_μB": 1, "moment_on_the_guest_μB": 0.81, "highest_filled_orbital": {"eV": -0.11, "percent_on_the_guest": 30}, "lowest_empty_orbital": {"eV": 4.82, "percent_on_the_guest": 72}}, "0": {"nearest_atoms_Å": {"N": [2.32, 2.68, 2.68, 2.69, 2.73, 2.74, 2.74], "Si": [2.79, 2.8, 2.8]}, "largest_move_of_a_host_atom_Å": 0.06, "the_cell's_moment_μB": 0, "highest_filled_orbital": {"eV": 1.59, "percent_on_the_guest": 71}, "lowest_empty_orbital": {"eV": 7.28, "percent_on_the_guest": 16}}, "-2": {"nearest_atoms_Å": {"Si": [2.34, 2.39, 2.73, 2.88], "N": [2.35, 2.73, 2.83, 2.83, 2.9, 2.92]}, "largest_move_of_a_host_atom_Å": 0.74, "the_cell's_moment_μB": 0, "highest_filled_orbital": {"eV": 3.54, "percent_on_the_guest": 28}, "lowest_empty_orbital": {"eV": 7.11, "percent_on_the_guest": 9}}, "-4": {"nearest_atoms_Å": {"Si": [2.35, 2.48, 2.56, 2.75], "N": [2.6, 2.63, 2.65, 2.76, 2.81]}, "largest_move_of_a_host_atom_Å": 1.62, "the_cell's_moment_μB": 0, "highest_filled_orbital": {"eV": 3.81, "percent_on_the_guest": 20}, "lowest_empty_orbital": {"eV": 6.79, "percent_on_the_guest": 14}}}}}, "structure": {"host": {"relaxed_in": "r²SCAN", "relaxed_by": "our DFT code", "cell": {"a": 7.753, "c": 5.62}, "sites": [["Si", "6c", 0.082, 0.5124, 0], ["Si", "6c", 0.0863, 0.8328, 0.2922], ["N", "2a", 0, 0, 0.2929], ["N", "2b", "1/3", "2/3", 0.9444], ["N", "6c", 0.0034, 0.6852, 0.0387], ["N", "6c", 0.0456, 0.3902, 0.2727]], "starting_structure": "a calculated one from the Materials Project"}, "defect_in_r²SCAN": {"supercell_vectors_Å": [[3.876, -6.714, 5.62], [-7.753, 0.0, 5.62], [-3.876, -6.714, -5.62]], "the_16_nearest_atoms_from_the_guest_by_charge_Å": {"+2, not settled": [["N", -1.1, -1.77, -1.1], ["N", -0.97, 1.84, -1.1], ["N", 2.09, -0.07, -1.1], ["N", 0.01, 0.0, 2.59], ["N", -2.61, 0.1, 0.36], ["N", 1.23, -2.31, 0.36], ["N", 1.4, 2.23, 0.37], ["Si", -2.35, -1.63, 0.16], ["Si", -0.23, 2.85, 0.16], ["Si", 2.59, -1.22, 0.16], ["Si", -2.6, 1.11, -1.05], ["Si", 0.35, -2.8, -1.05], ["Si", 2.26, 1.71, -1.04], ["N", 0.01, 0.01, -3.03], ["Si", -1.35, -1.02, -2.72], ["Si", 1.57, -0.66, -2.72]], "+1": [["N", -0.34, 0.03, 2.21], ["N", 1.83, 0.11, -1.53], ["N", 1.06, -2.2, -0.04], ["N", 0.91, 2.41, -0.05], ["Si", 2.23, 1.26, -0.24], ["N", 2.43, 0.46, 1.31], ["N", -1.38, -1.91, -1.54], ["N", -1.5, 1.89, -1.53], ["Si", -0.59, -2.79, -0.26], ["Si", 1.92, -1.65, -1.45], ["Si", 1.26, 0.71, 2.58], ["N", -3.01, -0.06, -0.04], ["Si", -0.57, -1.69, 2.57], ["Si", -2.66, 1.63, -0.26], ["N", -1.37, -2.53, 1.29], ["Si", -0.02, 2.83, -1.44]], "0": [["N", 0.0, 0.01, 2.31], ["N", 2.22, -0.06, -1.51], ["N", -1.17, -1.88, -1.51], ["N", -1.06, 1.96, -1.51], ["N", 1.27, -2.42, -0.02], ["N", 1.46, 2.32, -0.02], ["N", -2.73, 0.12, -0.02], ["Si", 2.5, -1.19, -0.21], ["Si", -2.29, -1.56, -0.21], ["Si", -0.22, 2.77, -0.21], ["N", 2.74, -0.39, 1.34], ["N", -1.72, -2.17, 1.34], ["N", -1.03, 2.58, 1.33], ["Si", 1.58, -0.66, 2.6], ["Si", -1.37, -1.04, 2.6], ["Si", -0.23, 1.72, 2.6]], "-2": [["Si", 2.24, -0.62, -0.3], ["N", -0.18, 0.59, 2.27], ["Si", 0.19, -2.0, -1.31], ["Si", -2.48, -1.04, -0.31], ["N", -1.57, -1.5, -1.71], ["N", 1.57, -2.33, -0.16], ["N", -1.96, -1.6, 1.29], ["Si", 1.43, -0.08, 2.49], ["N", 2.31, 0.56, -1.67], ["N", 2.62, 0.18, 1.28], ["N", -2.86, 0.67, -0.08], ["Si", -1.54, -0.46, 2.54], ["N", 1.28, 2.84, -0.09], ["N", -1.2, 2.5, -1.52], ["N", -0.15, 0.53, -3.31], ["Si", 1.45, -0.09, -3.04]], "-4": [["Si", -1.9, 1.22, 0.6], ["Si", 0.36, 2.31, -0.74], ["Si", -0.94, 0.78, -2.23], ["N", 2.49, -0.35, -0.76], ["N", -0.76, -2.41, -0.83], ["N", 1.61, 2.04, 0.66], ["Si", -2.22, -1.41, -0.67], ["N", -2.64, -0.52, 0.73], ["N", 0.33, -0.4, -2.74], ["N", -1.06, 2.74, 0.18], ["Si", 1.86, 0.28, -2.3], ["Si", 2.82, 0.83, 0.5], ["N", 0.26, -0.42, 3.05], ["Si", 0.07, -2.06, -2.35], ["N", -2.29, -0.48, -2.13], ["N", 1.7, -2.67, 0.71]]}}}, "notes": {"on all the methods": ["Charges from +4 to −4 were calculated, in a supercell of 84 atoms whose images lie 9.6 Å apart. There, at one mean-value k-point, away from Γ, VASP relaxed 126 defect structures with PBEsol, and then, with r²SCAN, the best at each charge that the defect held. A relaxation stops, often at its first step in the second functional, once it is predicted to gain under 4 meV more in the first or 8 meV in the second (16 after its first step), and that gain is counted. One that runs out of steps may have up to 50 meV left. The size correction (after Kumagai and Oba) uses a static permittivity of 7.6 to 7.8 by axis. Of the structures in PBEsol, 60 began from random places, at charges of +2, +1, 0, −1, −2, −3 and −4. Where PBEsol left other forms near the best there, the lowest few were relaxed in r²SCAN too. Last, 14 in PBEsol began from the best structure of a nearby charge. That stage, with its finds carried to nearby charges, lowered the first supercell's own state by 0.47 eV at −4.", "Only its likeliest places and some random ones were calculated, so a lower one may have been missed.", "A guest that takes a host atom's site, and leaves that atom between the others, can count as this defect too, but the search often misses such forms. The values aren't compared with those of the two as separate defects, which may cost less.", "Only the nearest neighbours are listed, so longer bonds may be left out.", "Every value leaves out spin–orbit coupling, which in r²SCAN hardly changes the host's gap.", "The host was relaxed with its symmetry kept. On a coarser k-mesh that both codes took, VASP's gap with the supercell's PAW files differs from our DFT code's in HSE06 by +0.006 eV (+0.1%), and in DD-RSH-CAM by +0.043 eV (+0.6%). The conduction-band bottom is set by our DFT code's gap, so depths below it from VASP's cells would change by as much against VASP's own.", "DD-RSH-CAM's share of exact exchange comes from the electronic permittivity in r²SCAN, and wasn't made self-consistent. Fitted to the screening in the random-phase approximation on r²SCAN's bands, its inverse range is 1.46 Å⁻¹.", "The search can still miss a lower structure. In 91 settled defects of a random sample, twelve further random starting structures at each charge that they held lowered the least energy at some Fermi level by over 0.1 eV in 11, in r²SCAN's first supercell. The median of those falls was 0.4 eV (17% of the gap), and the largest 1.9 eV. Counting unstable charges too, 27 of 424 states fell by over 0.1 eV. This record's values include no such further random structures.", "At a charge of −4, the stage with random starts replaced the search's earlier state, for a gain of under 0.5 eV. That earlier state didn't go on to any larger supercell or hybrid, where it could be the lower. ", "To scale any error here, 0.1 eV is 1.6% of this crystal's gap in HSE06. The tests and other runs of ours that the methods' notes cite mostly used earlier builds of the programs."], "on r²SCAN": ["Aligned by the mean electrostatic potential, HSE06's valence-band top lies 0.71 eV below r²SCAN's, and its conduction-band bottom 0.09 eV above r²SCAN's, whose gap is 5.33 eV with the supercell's settings. Unless it is said below, a deep level stays put while those edges move, so its depth changes by that edge's shift.", "With r²SCAN, VASP also relaxed the states that are stable or nearly so in a larger supercell, of 168 atoms whose images lie 13.4 Å apart, and corrected them likewise. That changed their energies by +0.03 eV at +2, 0.00 eV at +1, +0.01 eV at 0, +0.04 eV at −1, +0.12 eV at −2, +0.21 eV at −3 and +0.20 eV at −4. The results include those changes, while the structures and the relaxation that follows a capture are the first cell's. Any other charge takes the change of the nearest one that was repeated. Counting from the valence-band top, the first cell alone gave (+2/+1) at 0.56 eV; (+1/0) at 2.16 eV; (0/−2) at 5.29 eV; (−2/−4) at 6.01 eV.", "The level (0/−2) takes more than one electron at once (negative U), and there the charge −1 lies 0.26 eV higher. The level (−2/−4) takes more than one electron at once (negative U), and there the charge −3 lies 0.32 eV higher.", "At a charge of +2, with two unpaired electrons and 64% of the atoms' spin on one Pd, it has 7 N at 2.35 to 2.66 Å and 3 Si at 2.86 Å. At a charge of +1, with one unpaired electron and 76% of the atoms' spin on one Pd, it has 4 N at 2.23 to 2.58 Å and 1 Si at 2.58 Å. At a charge of 0, it has 7 N at 2.31 to 2.74 Å and 3 Si at 2.78 Å. At a charge of −2, it has 3 Si at 2.35 to 2.71 Å and 4 N at 2.35 to 2.85 Å, and one N atom has moved 0.7 Å away from it. At a charge of −4, it has 4 Si at 2.34 to 2.72 Å and 5 N at 2.62 to 2.79 Å, and one N atom has moved 1.6 Å away from it.", "From its element at 0 K, whatever else that would form, it costs 0.28 eV less.", "Of that relaxation, 0.23 eV is the correction for the cell's size, mostly for the ions' polarisation beyond it. The motion and its forces are only those within the cell. By the forces that set off that motion, the phonons' mean energy is 71 meV, and so the Huang–Rhys factor is 12. That makes the band 0.59 eV wide at half its height in the cold, and 0.62 eV at 300 K. The two states' parabolas cross 2.7 eV up, which is the classical barrier to capture without light. Any error in HSE06's gap passes into these energies. Stiff modes rule the phonons' mean energy, so the Huang–Rhys factor is a lower bound. This isn't the light of a transition within Pd's own d or f shells, which wasn't calculated. The electron is taken from its band's edge, though by this method it first traps itself in this crystal, by 0.35 eV, which would lower the zero-phonon line by as much. In our tests of an earlier version of this method in GaN, emission peaks were 0.15 to 0.9 eV too low, or 4 to 26% of its gap.", "Where Pd has a partly filled d or f shell, its levels are less sure, since r²SCAN misplaces such a shell. The spin isn't settled, since in the first supercell, with no unpaired electrons the charge of +2 lies only about 0.01 eV higher than with two. That near the conduction-band bottom, and at so high a charge, (−2/−4) may not lie in the gap at all, given the error of the correction for the cell's size. The search stops at a charge of −4, though the defect may have room for more electrons. So a level may be missing, and the formation energy too high where the Fermi level is high.", "With the Fermi level at the valence-band top, the formation energy is 6.07 eV at a charge of +4 and 5.36 eV at +3. By these runs those charges are never stable, and in a larger cell the defect may not keep them.", "N₂ is taken as no richer than at 1000 K and 1 bar, and all else is at 0 K.", "The size correction reaches 2.1 eV in the first supercell, so the energy at a charge of −4 is less sure. The level (+2/+1) lies inside r²SCAN's own valence band, and would leave the gap if it moved with that edge to HSE06's. The level (−2/−4) lies inside r²SCAN's own conduction band, and would leave the gap if it moved with that edge to HSE06's. By this method, the last electron at a charge of −4 is bound hardly more deeply, if at all, than one that traps itself in the perfect crystal, which gains 0.35 eV with its self-interaction avoided. So it may belong or pass to the host, and that charge may not be stable. HSE06 often makes so wide a gap too narrow, by a few tenths of an eV or, in the widest, by over 2 eV, so levels may lie further from one edge or both than is given, and one just inside the true gap may be missed. The edges' error also passes into the formation energies of charged states, and of those with a shallow or localised carrier.", "The chemical potentials rest on energies at 0 K in r²SCAN, by our DFT code, of the elements, the host and any competing phases, each relaxed within its symmetry and searched for lower magnetic states in small cells. Those phases were picked from lists of known and predicted crystals by earlier calculations and learned potentials' estimates, so one may have been missed. Unmeasured cells that seem to be only the host with a little of the guest weren't counted."], "on HSE06": ["Our DFT code then relaxed the perfect cell and ten of the defect's structures in HSE06, on the same lattice. The perfect cell's atoms moved by up to 0.01 Å, which gained 0.01 eV, and the defect's structures were given the same moves beforehand. The valence-band top and the gap of 6.13 eV are HSE06's by our DFT code for the crystal's own cell, whose atoms were relaxed likewise, but on a k-mesh and with its symmetry kept. That hardly changed the gap.", "At each structure's end our DFT code searched for a lower electronic state, with the net spin free. The atoms were held in that search, so it can miss a state that is lower only once they have moved. For the states that count it found none more than 0.03 eV lower.", "With r²SCAN, VASP also relaxed the states that are stable or nearly so in a larger supercell, of 168 atoms whose images lie 13.4 Å apart, and corrected them likewise. That changed their energies by +0.03 eV at +2, 0.00 eV at +1, +0.01 eV at 0, +0.04 eV at −1, +0.12 eV at −2, +0.21 eV at −3 and +0.20 eV at −4. HSE06 wasn't run in that cell, and its energies at those charges are given the same changes. Any other charge takes the change of the nearest one that was repeated.", "As the Fermi level rises through the gap, the defect's charge goes from +2 to +1, then 0, then −2, then −4. (+2/+1) lies 0.27 eV above the valence-band top and 5.86 eV below the conduction-band bottom. (+1/0) lies 2.10 eV above the valence-band top and 4.04 eV below the conduction-band bottom. (0/−2) lies 5.31 eV above the valence-band top and 0.82 eV below the conduction-band bottom. It takes more than one electron at once (negative U), and there the charge −1 lies 0.39 eV higher. (−2/−4) lies 5.90 eV above the valence-band top and 0.23 eV below the conduction-band bottom. It takes more than one electron at once (negative U), and there the charge −3 lies 0.42 eV higher.", "Counting from the valence-band top, the study from r²SCAN's energies, in the same gap, has (+2/+1) at 0.53 eV; (+1/0) at 2.17 eV; (0/−2) at 5.35 eV; (−2/−4) at 6.04 eV.", "At a charge of +2, it has 4 N at 2.10 to 2.37 Å and 1 Si at 2.45 Å. At a charge of +1, with one unpaired electron and 74% of the atoms' spin on one Pd, it has 4 N at 2.22 to 2.58 Å and 1 Si at 2.59 Å. At a charge of 0, it has 7 N at 2.31 to 2.74 Å and 3 Si at 2.79 Å. At a charge of −2, it has 4 N at 2.33 to 2.84 Å and 3 Si at 2.34 to 2.72 Å, and one N atom has moved 0.7 Å away from it. At a charge of −4, it has 4 Si at 2.35 to 2.73 Å and 5 N at 2.61 to 2.81 Å, and one N atom has moved 1.6 Å away from it.", "The defect's own relaxation in HSE06 gained 0.07 eV at +4, 0.04 eV at +3, 0.02 eV at +2, 0.01 eV at +1, 0.01 eV at 0, 0.01 eV at −1, 0.01 eV at −2, 0.02 eV at −3 and 0.02 eV at −4.", "At a charge of +1 the defect can capture an electron from the conduction-band bottom, which frees 4.04 eV. The atoms then move, by 3.5 amu^½ Å in mass-weighted distance, and give 0.85 eV to phonons, so the emission peaks at 3.18 eV. Of that relaxation, 0.24 eV is the correction for the cell's size, mostly for the ions' polarisation beyond it. The motion and its forces are only those within the cell. By the forces that set off that motion, the phonons' mean energy is 72 meV, and so the Huang–Rhys factor is 12. That makes the band 0.58 eV wide at half its height in the cold, and 0.62 eV at 300 K. The two states' parabolas cross 3.0 eV up, which is the classical barrier to capture without light. Any error in HSE06's gap passes into these energies. Stiff modes rule the phonons' mean energy, so the Huang–Rhys factor is a lower bound. This isn't the light of a transition within Pd's own d or f shells, which wasn't calculated. This hybrid's light, as it's calculated here, wasn't checked against measurement.", "Where Pd has a partly filled d or f shell, its levels are less sure, since its starting structures and spins come from semilocal functionals, and a hybrid too can misplace such a shell. That near the valence-band top, and at so high a charge, (+2/+1) may not lie in the gap at all, given the error of the correction for the cell's size. That near the conduction-band bottom, and at so high a charge, (−2/−4) may not lie in the gap at all, given the error of the correction for the cell's size. The search stops at a charge of −4, though the defect may have room for more electrons. So a level may be missing where the Fermi level is high.", "In the study in r²SCAN, the last electron at a charge of −4 is bound hardly more deeply, if at all, than one that traps itself in the perfect crystal, which gains 0.35 eV with its self-interaction avoided. So it may belong or pass to the host, and that charge may not be stable. HSE06 often makes so wide a gap too narrow, by a few tenths of an eV or, in the widest, by over 2 eV, so levels may lie further from one edge or both than is given, and one just inside the true gap may be missed."], "on DD-RSH-CAM": ["Our DFT code then relaxed the perfect cell and eleven of the defect's structures in DD-RSH-CAM, on the same lattice. The perfect cell's atoms moved by up to 0.02 Å, which gained 0.04 eV, and the defect's structures were given the same moves beforehand. The valence-band top and the gap of 7.26 eV are DD-RSH-CAM's by our DFT code for the crystal's own cell, whose atoms were relaxed likewise, but on a k-mesh and with its symmetry kept. That widened the gap by 0.02 eV. DD-RSH-CAM's share of exact exchange falls from 100% at short range to 25% at long range, which is the inverse of the crystal's electronic permittivity, and is half way between at 0.3 Å.", "At each structure's end our DFT code searched for a lower electronic state, with the net spin free. The atoms were held in that search, so it can miss a state that is lower only once they have moved. For the states that count it found none more than 0.03 eV lower.", "At a charge of +2 the defect was also relaxed from the structure and spin that it has in HSE06, which gave no clearly lower state that it holds tightly.", "With r²SCAN, VASP also relaxed the states that are stable or nearly so in a larger supercell, of 168 atoms whose images lie 13.4 Å apart, and corrected them likewise. That changed their energies by +0.03 eV at +2, 0.00 eV at +1, +0.01 eV at 0, +0.04 eV at −1, +0.12 eV at −2, +0.21 eV at −3 and +0.20 eV at −4. DD-RSH-CAM wasn't run in that cell, and its energies at those charges are given the same changes. Any other charge takes the change of the nearest one that was repeated.", "As the Fermi level rises through the gap, the defect's charge goes from +2 to +1, then 0, then −2, then −4. (+2/+1) lies 0.77 eV above the valence-band top and 6.49 eV below the conduction-band bottom. (+1/0) lies 2.96 eV above the valence-band top and 4.30 eV below the conduction-band bottom. (0/−2) lies 6.15 eV above the valence-band top and 1.11 eV below the conduction-band bottom. It takes more than one electron at once (negative U), and there the charge −1 lies 0.43 eV higher. (−2/−4) lies 6.66 eV above the valence-band top and 0.60 eV below the conduction-band bottom. It takes more than one electron at once (negative U), and there the charge −3 lies 0.41 eV higher.", "Counting from the valence-band top, the study from r²SCAN's energies, in HSE06's gap of 6.1 eV, has (+2/+1) at 0.53 eV; (+1/0) at 2.17 eV; (0/−2) at 5.35 eV; (−2/−4) at 6.04 eV.", "At a charge of +2, with two unpaired electrons and 67% of the atoms' spin on one Pd, it has 7 N at 2.32 to 2.66 Å. At a charge of +1, with one unpaired electron and 80% of the atoms' spin on one Pd, it has 4 N at 2.23 to 2.59 Å and 1 Si at 2.61 Å. At a charge of 0, it has 7 N at 2.32 to 2.74 Å and 3 Si at 2.80 Å. At a charge of −2, it has 3 Si at 2.34 to 2.73 Å and 4 N at 2.35 to 2.83 Å, and one N atom has moved 0.7 Å away from it.", "The defect's own relaxation in DD-RSH-CAM gained 0.12 eV at +4, 0.08 eV at +3, 0.02 eV at +2, 0.02 eV at +1, 0.01 eV at 0, 0.03 eV at −1, 0.02 eV at −2, 0.05 eV at −3 and 0.03 eV at −4.", "At a charge of +1 the defect can capture an electron from the conduction-band bottom, which frees 4.30 eV. The atoms then move, by 3.4 amu^½ Å in mass-weighted distance, and give 0.89 eV to phonons, so the emission peaks at 3.41 eV. Of that relaxation, 0.24 eV is the correction for the cell's size, mostly for the ions' polarisation beyond it. The motion and its forces are only those within the cell. By the forces that set off that motion, the phonons' mean energy is 75 meV, and so the Huang–Rhys factor is 12. That makes the band 0.61 eV wide at half its height in the cold, and 0.64 eV at 300 K. The two states' parabolas cross 3.3 eV up, which is the classical barrier to capture without light. Any error in DD-RSH-CAM's gap passes into these energies. Stiff modes rule the phonons' mean energy, so the Huang–Rhys factor is a lower bound. This isn't the light of a transition within Pd's own d or f shells, which wasn't calculated. This hybrid's light, as it's calculated here, wasn't checked against measurement.", "Where Pd has a partly filled d or f shell, its levels are less sure, since its starting structures and spins come from semilocal functionals, and a hybrid too can misplace such a shell. The search stops at a charge of −4, though the defect may have room for more electrons. So a level may be missing where the Fermi level is high.", "In the study in r²SCAN, the last electron at a charge of −4 is bound hardly more deeply, if at all, than one that traps itself in the perfect crystal, which gains 0.35 eV with its self-interaction avoided. So it may belong or pass to the host, and that charge may not be stable."]}, "run_times": ["HSE06 single point, with a search for lower states, in our DFT code, 2 runs (84 to 85 atoms): 164 to 182 s each on 8 vCPUs (AMD EPYC, Intel Xeon).", "HSE06 relaxation, with a search for lower states, in our DFT code, 12 runs (84 to 85 atoms): 106 to 1,003 s each on 8 vCPUs (AMD EPYC, Intel Xeon).", "HSE06 band edges of the host in our DFT code (28 atoms): 16 s on 16 vCPUs (AMD EPYC).", "HSE06 relaxation of the host's own cell in our DFT code (28 atoms): 45 s on 8 vCPUs (AMD EPYC).", "HSE06 band edges of the host in our DFT code (28 atoms): 135 s on 8 vCPUs (Intel Xeon).", "DD-RSH-CAM single point, with a search for lower states, in our DFT code, 2 runs (84 to 85 atoms): 217 to 237 s each on 8 vCPUs (AMD EPYC, Intel Xeon).", "DD-RSH-CAM relaxation, with a search for lower states, in our DFT code, 13 runs (84 to 85 atoms): 117 to 2,100 s each on 8 vCPUs (AMD EPYC, Intel Xeon).", "DD-RSH-CAM band edges of the host in our DFT code (28 atoms): 34 s on 16 vCPUs (AMD EPYC).", "DD-RSH-CAM relaxation of the host's own cell in our DFT code (28 atoms): 90 s on 8 vCPUs (AMD EPYC).", "DD-RSH-CAM band edges of the host in our DFT code (28 atoms): 92 s on 8 vCPUs (AMD EPYC).", "HSE06 single point of a reference in our DFT code (1 atoms): 34 s on 8 vCPUs (Intel Xeon).", "r²SCAN single point, with a search for lower states, in our DFT code, 6 runs (84 to 85 atoms): 33 to 154 s each on 8 vCPUs (AMD EPYC, Intel Xeon).", "r²SCAN single point of a reference in our DFT code (1 atoms): 3 s on 8 vCPUs (AMD EPYC).", "G₀W₀ of the host in our DFT code (28 atoms): 11 s on 16 vCPUs (AMD EPYC).", "G₀W₀ of a doped supercell in our DFT code, 3 runs (85 atoms): 102 to 260 s each on 16 vCPUs (AMD EPYC, Intel Xeon)."]}